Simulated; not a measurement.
{"step": "SiBrCl2* → SiCl2* + Br*", "face": "TaSi₂(10-12)", "about": "Part of a network of reactions for the thermal atomic layer deposition of TaSi2 on itself. The slab was cut from the crystal at rev-vdW-DF2's lattice (a = 4.800, c = 6.586 Å), and is 7.6 Å thick, with its lowest 52% of atoms held and Si outermost. In rev-vdW-DF2 it had the lowest surface energy of 24 endings of 6 low-index faces that aren't polar, each in its smallest cell, at chemical potentials midway between those of the film's equilibria with its two neighbouring solids. In rev-vdW-DF2's tests of this slab with Cl, CO and an adatom, a finer k-mesh than the energies' moved an energy of adsorption by up to 0.009 eV (0.6%), a wider cell (where the site was the same) by 0.01 eV (0.7%), and more held layers by 0.06 eV (3.8%), where the percentages are of those energies' mean size.", "method": "Plane-wave PAW DFT in our DFT code. rev-vdW-DF2 made the structures and vibrations, from starts that learned potentials proposed, and r²SCAN+rVV10, optB88-vdW and RPBE are single points on those structures. optB88-vdW is close kin to rev-vdW-DF2, so their agreement shows little, and RPBE has no dispersion, so it binds large fragments too weakly. A star marks what is adsorbed. Each fragment is alone in its cell on a clean face, where a film that grows is crowded and rough. Energies are electronic, with no zero-point energy unless they say so. The slab is Ta27Si60, with its lowest 45 atoms held, in a cell of 1.53 nm² by 25 Å, with a dipole correction. Its k-mesh is 2×2 shifted for structures and 3×3 shifted for energies, which are extrapolated from a Gaussian smearing of 0.2 eV. Each energy had a search for lower electronic states. rev-vdW-DF2's also tested for a magnet, and the other methods have spin only where it found one. Wavenumbers are with the slab held still, so by the reduced mass the stretch of a bond to one of its atoms is too low, by up to about half where that atom is much the lighter. Reactants and products are each at their lowest found, and apart, from runs that aren't among those timed here. Atoms count as bonded within 1.22 times the sum of their covalent radii plus 0.1 Å, and hollows of different stacking aren't told apart.", "search": "The learned potential PET-MAD began 18 scans and 40 guesses with the bonds half made, and refined the lowest, which it also tried at 24 other places. Another learned potential climbed from 32 copies of the lowest tops. DFT tried 3 of the lowest paths, and a lower one may exist. Moves between sites and conformers are taken to be faster than the step. One calculator jumped between all these structures, which is the likely cause of any warning on its trajectory's energy.", "known_errors": ["Against 15 barriers of small molecules on Ru, Rh, Ir and NiAl, derived from measurements (three are those of functionals that match molecular beams, one of them RPBE), the mean absolute error was 0.41 eV (46% of the mean size) in rev-vdW-DF2, 0.50 (55%) in r²SCAN+rVV10, 0.35 (39%) in optB88-vdW and 0.16 (18%) in RPBE. On average rev-vdW-DF2 put the 7 from the gas 0.56 eV (77%) too low, the 5 splittings on the surface 0.29 eV (31%) too low and the 3 recombinations 0.28 eV (22%) too high. In rev-vdW-DF2, 29 differences between them of over 0.2 eV (0.87 on average) were 58% off, and 86% had the right sign. So rev-vdW-DF2 missed our pass mark (0.2 eV and 25%, with differences under 50% off and 85% right in sign). RPBE met it. Trends between faces are barely tested. No measured case had a halogen, a precursor or a large ligand, or was on Mo or a silicide.", "A random 162 steps were searched again on PET-MAD alone, about three times as hard and from another seed. In rev-vdW-DF2 its top was over 0.1 eV lower (about 14% of a typical barrier) in 24, and that much higher in 11. Only 10 of the lower ones were converged saddles that lead to the products, and those were at most 0.5 eV lower.", "As a test of the program alone, VASP made r²SCAN+rVV10 single points on the same structures for 1099 steps of smaller fragments without spin. Its barriers differed from our DFT code's by a mean 0.004 eV (0.6% of their mean size), and by at most 0.03."], "outcome": "The top is a saddle that was converged on DFT's forces, with a negative curvature along its mode. DFT relaxations from its two sides gave the structures before and after it. Those could stop at 0.05 eV/Å, so either may be a shelf and no true minimum.", "top_above_the_reactants_eV": {"rev-vdW-DF2": 0.16, "r²SCAN+rVV10": 0.18, "optB88-vdW": 0.17, "RPBE": 0.18, "range": "0.02 eV, 12% of their mean size (0.02 eV without RPBE)"}, "reaction_energy_eV": {"rev-vdW-DF2": -0.28, "r²SCAN+rVV10": -0.41, "optB88-vdW": -0.27, "RPBE": -0.32, "range": "0.14 eV, 44% of their mean size (0.14 eV without RPBE)", "signs": "agree"}, "rates": {"about": "By transition-state theory, at kT/h over the highest in free energy of the top and the two sides, with no tunnelling, diffusion or count of equivalent paths. Where two fragments meet, a constant is per site, and is to be multiplied by both coverages. The adsorbate's atoms vibrate harmonically on a rigid slab, with imaginary modes and those under 50 cm⁻¹ raised to that, which understates the entropy of what is loosely bound.", "°C": [200, 300, 400], "forward": {"rev-vdW-DF2_zero_point_change_to_the_top_eV": -0.01, "rev-vdW-DF2_prefactor_over_the_top_at_300_°C_per_s": "4.1e+12", "log10_rate_constant_per_s": {"rev-vdW-DF2": [11.0, 11.3, 11.5], "r²SCAN+rVV10": [10.8, 11.1, 11.4], "optB88-vdW": [10.9, 11.2, 11.5], "RPBE": [10.8, 11.1, 11.3], "range": [0.2, 0.2, 0.2], "range_without_RPBE": [0.2, 0.2, 0.1]}}, "backward": {"rev-vdW-DF2_zero_point_change_to_the_top_eV": -0.01, "rev-vdW-DF2_prefactor_over_the_top_at_300_°C_per_s": "3.2e+12", "log10_rate_constant_per_s": {"rev-vdW-DF2": [7.8, 8.6, 9.2], "r²SCAN+rVV10": [6.3, 7.4, 8.1], "optB88-vdW": [7.9, 8.7, 9.3], "RPBE": [7.3, 8.2, 8.8], "range": [1.6, 1.3, 1.2], "range_without_RPBE": [1.6, 1.3, 1.2]}}}, "in_rev-vdW-DF2": {"apart": {"SiBrCl2*": "Si to 1 Ta; Br to 1 Ta", "Br*": "Br to 1 Si and 1 Ta", "SiCl2*": "Si to 1 Si and 1 Ta"}, "along_the_path": {"before": {"eV_against_the_top_on_the_structures_mesh": -0.16, "parting_Si2–Br4_Å": 2.45, "bonded": "Si to 1 Ta; Br to 1 Ta"}, "top": {"eV_against_the_top_on_the_structures_mesh": 0.0, "parting_Si2–Br4_Å": 3.15, "bonded": "Si to 1 Ta; Br to 1 Si and 1 Ta"}, "after": {"eV_against_the_top_on_the_structures_mesh": -0.14, "parting_Si2–Br4_Å": 4.13, "bonded": "Si to 1 Si and 1 Ta; Br to 1 Si and 1 Ta"}}, "at_the_top": {"bonds_to_the_slab_Å": {"Si2–Ta(s)": [2.5], "Br4–Si(s)": [2.61], "Br4–Ta(s)": [2.83]}, "own_bonds_Å": {"Cl1–Si2": 2.08, "Si2–Cl3": 2.08}, "bader_charge_e": -0.65, "bader_charges_e": {"Cl1": -0.72, "Si2": 1.32, "Cl3": -0.73, "Br4": -0.52}, "work_function_eV": {"clean": 4.94, "with_it": 5.06}, "d_band_centre_of_the_bonded_atoms_when_clean_eV": 0.62, "largest_move_of_a_slab_atom_Å": 0.17, "wavenumbers_cm-1": "54i 30 42 53 69 112 125 134 164 238 492 512", "structure_Å": "Cl1 0.00 0.00 3.06; Si2 -1.26 -1.01 1.73; Cl3 -2.17 -2.37 3.02; Br4 -3.41 1.29 1.54; Ta(s) -1.22 -1.02 -0.77; Ta(s) -2.63 1.89 -1.12; Si(s) -5.11 0.79 -0.38"}}, "run_times": ["a search for a fragment's poses with the learned potential PET-MAD (91 atoms): 566 s on 16 vCPUs (AMD EPYC).", "a search for a step's saddles with the learned potential PET-MAD (91 atoms): 1,468 s on 16 vCPUs (AMD EPYC).", "rev-vdW-DF2 search for a saddle and its ends in our DFT code, with the learned potential PET-MAD choosing the steps, 2 runs (91 atoms): 343 to 1,175 s each on 16 vCPUs (AMD EPYC).", "rev-vdW-DF2 relaxation of a slab in our DFT code (87 atoms): 36 s on 16 vCPUs (AMD EPYC).", "rev-vdW-DF2 single point on a slab in our DFT code, with a search for lower electronic states, 3 runs (87 to 91 atoms): 24 to 449 s each on 16 vCPUs (AMD EPYC).", "r²SCAN+rVV10 single point on a slab in our DFT code, with a search for lower electronic states, 2 runs (87 to 91 atoms): 135 to 291 s each on 16 vCPUs (AMD EPYC).", "optB88-vdW single point on a slab in our DFT code, with a search for lower electronic states, 2 runs (87 to 91 atoms): 43 to 95 s each on 16 vCPUs (AMD EPYC, Intel Xeon).", "RPBE single point on a slab in our DFT code, with a search for lower electronic states, 2 runs (87 to 91 atoms): 48 to 83 s each on 16 vCPUs (AMD EPYC).", "searches for saddles and their ends with a learned potential, and not DFT (91 atoms): 13 s on one shared H100.", "rev-vdW-DF2 force constants of an adsorbate by finite differences in our DFT code (91 atoms): 680 s on 16 vCPUs (AMD EPYC)."]}